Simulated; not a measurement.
{"formula": "Hf2V3Pt", "space_group": "R-3m", "property": "optical response and colour of a metal", "method": {"name": "r²SCAN", "program": "dft", "known_error": "In our tests on 21 metals, its reflectance near 633 nm missed the measured one by 4 percentage points in the median, but by 19 to 28 in copper, TiN and AuAl₂, and in an earlier test by 38 in VN."}, "notes": ["The spectrum is that of independent particles, without local fields or spin–orbit coupling. The free electrons' damping isn't calculated, but taken as 0.1 eV. The transitions between bands are smeared by 0.1 eV, and their lifetimes, which would smooth peaks and dips, are left out.", "A reflectance is a flat surface's at normal incidence, and the colour is that of its mirror reflection in daylight. They and ε are means over polarisations. The film is free-standing and has that mean ε, and the sunlight is AM1.5G. The sphere is far smaller than the wavelength, and a value for a range is a mean over photon energy.", "The lowest plasmon is taken as the first energy at which ε₁ rises through zero with an ε₂ under 2, or under 5 if that zero is sharp. The strongest peak of energy loss can lie far higher. Over 8 eV ε₁ often grazes zero, so the plasmon can be many eV wide, and another zero could have counted. Its energy hasn't been tested against measurement."], "structure": {"cell": {"a": 5.082, "c": 13.086}, "sites": [["Hf", "6c", 0, 0, 0.3749], ["V", "9d", 0.5, 0, 0.5], ["Pt", "3a", 0, 0, 0]], "relaxed_in": "r²SCAN", "starting_structure": "a calculated one from the Alexandria database"}, "values": {"unscreened_plasma_energy_of_free_electrons_eV": 3.19, "least_unscreened_plasma_energy_over_polarisations_eV": 2.57, "polarisation_of_plasmon_and_onset": "across c", "lowest_plasmon_eV": 17.98, "interband_onset_eV": null, "reflectance_percent": {"450 nm": 54, "550 nm": 63, "633 nm": 64, "650 nm": 65}, "permittivity_at_633_nm": {"ε1": -6.3, "ε2": 32}, "interband_ε2": {"0.5 eV": 64, "0.75 eV": 64, "1 eV": 50, "1.25 eV": 43, "1.5 eV": 41, "2 eV": 30, "3 eV": 15, "5 eV": 8.6}, "plasmonic_quality_−ε1/ε2_at_633_nm": 0.2, "colour_CIELAB": {"L*": 84, "a*": -3, "b*": 7, "C*": 8}, "sunlight_absorbed_by_an_opaque_piece_percent": 37, "daylight_through_a_10_nm_film_percent": 16, "width_of_hyperbolic_range_eV": 0.0, "absorption_of_a_small_sphere_in_water_um2_per_um3": {"400 to 700 nm": 13, "700 to 1350 nm": 3.3}, "mean_interband_ε2_from_800_to_2500_nm": 52}, "ground_state": {"method": "r²SCAN", "program": "dft", "energy_above_hull_meV_per_atom": 0, "magnetic_order": "none"}, "notes_on_the_results": {"notes": ["The DFT code found the electrons' ground state again for the spectrum, with its own PAW datasets, at the structure that an earlier build had relaxed. The spectrum's ε₁ includes, at each photon energy, the part from the empty bands above those that are summed, and from the atoms' cores where their datasets allow that.", "The free electrons' plasma energy is 3.19 eV (3.5 across c and 2.6 along c). The plasmon is given for light polarised across c, where the crystal conducts best. That polarisation's ε₁ first rises through zero at 0.52 eV, but with an ε₂ of 64 that is too damped to count as a plasmon. The lowest zero that is sharp, or has little loss, is the plasmon at 17.98 eV.", "For light polarised across c, the ε₂ of the transitions between bands is already over 1 at 0.3 eV, the lowest energy that is looked at, so no onset is given. A clear window, in which it stays under 1 just above the plasmon, is looked for only where the plasmon lies under 5 eV.", "Between 0.5 and 5 eV, a small sphere of it in water absorbs with its most prominent peak at 3.36 eV, where its cross-section for each volume is 30 μm² per μm³ and ε is −2.4 + 8.7i for the polarisation that absorbs most. By 5 eV that cross-section has risen further, to 61. The sphere's plasmon needs ε₁ near −3.5 and a small ε₂.", "From 1.60 eV to 1.84 eV, ε₁ is negative for one polarisation and positive for another, and that is the widest of several such stretches. But to count as hyperbolic it has to be larger in size than ε₂ in both, and no such range is 0.05 eV wide. Within that stretch it comes nearest at 1.64 eV, where ε is −2.6 + 43i across c and 2.5 + 38i along c."]}, "run_times": {"this_property": ["r²SCAN single point with independent-particle optics (6 atoms, 9×9×9 k-mesh, 61 empty bands, k·p interpolation between the k-points): 22 s on 16 vCPUs (Intel Xeon)."]}}